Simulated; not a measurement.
{"formula": "ScPdAgZn", "space_group": "F-43m", "property": "orbital make-up of the electronic states", "method": {"name": "r²SCAN, with Löwdin's projections of the states", "program": "our DFT code", "known_error": "In our tests on 61 crystals, our DFT code and VASP agreed within 0.05 eV on a centre and 1 point on a share nine times in ten, but another choice of orbitals often changes a share by 10 to 60% of itself, and typically moves a centre by 0.1 eV, or by 0.3 for an early metal's d and 0.7 for a metal's p."}, "notes": ["Our DFT code projects the states on free atoms' orbitals, made orthogonal by Löwdin's method, and our own script averages over energy, so counts and shares are approximate.", "A shell's centre is the mean energy of the middle 80% of its filled states, over all its element's atoms, and its marks are the means around their 10% and 90% points. Its count includes its share of the bonds, so a formally empty shell has one too.", "In our tests against measurement (in arXiv:1505.05245 and arXiv:2007.11150), r²SCAN put the d states of Zn and Cd 1.6 to 3.2 eV too high.", "Energies are from the Fermi level, and states are counted down to −12 eV, or −17 for Sc 3d and Zn 3d. A shell may have gaps between its marks, so its centre is a mean and needn't be a level. Weight in a distant band can pull a mark far out, and the centre too.", "Densities of states are of both spins, and are converged to about 5%, except beside narrow peaks and in dips. Those at the Fermi level are averaged over about 0.1 eV, so beside a steep edge they take in its tail.", "The d shell of Sc is wide enough to take in part of the neighbours' states, so its weight in the filled states and at the Fermi level can be too high."], "caution": "Some of these results are doubtful; see the notes after them.", "values": {"filled_shells": {"Sc 3d": {"electrons_per_atom": 1.9, "centre_eV": -2.36, "lower_mark_eV": -5.9, "upper_mark_eV": -0.2}, "Pd 4d": {"electrons_per_atom": 9.4, "centre_eV": -3.27, "lower_mark_eV": -4.7, "upper_mark_eV": -2.4}, "Ag 4d": {"electrons_per_atom": 9.8, "centre_eV": -5.53, "lower_mark_eV": -6.4, "upper_mark_eV": -4.5}, "Zn 3d": {"electrons_per_atom": 10.0, "centre_eV": -7.32, "lower_mark_eV": -7.4, "upper_mark_eV": -6.8}}, "states_at_the_fermi_level_per_eV_per_atom": 0.5, "mean_states_per_eV_per_atom_in_ranges_from_the_fermi_level": {"−1.5 to 0 eV": 0.44, "−0.3 to 0 eV": 0.51, "0 to 0.3 eV": 0.51, "0 to 1.5 eV": 0.44}, "shares_at_the_fermi_level_percent": {"Sc 3d": 48, "Pd 4d": 8, "Ag 4d": 3, "the rest": 40}, "states_at_the_fermi_level_per_eV_per_atom_of_its_element": {"Sc 3d": 0.96, "Pd 4d": 0.17, "Ag 4d": 0.054, "Zn 3d": 0.006}}, "structure": {"cell": {"a": 6.422}, "sites": [["Sc", "4a", 0, 0, 0], ["Pd", "4c", 0.25, 0.25, 0.25], ["Ag", "4d", 0.75, 0.75, 0.75], ["Zn", "4b", 0.5, 0.5, 0.5]], "relaxed_in": "r²SCAN", "starting_structure": "a calculated one from the Open Quantum Materials Database"}, "ground_state": {"method": "r²SCAN", "program": "our DFT code", "energy_above_hull_meV_per_atom": 62, "magnetic_order": "none"}, "notes_on_the_results": {"notes": ["Within 1.5 eV of the Fermi level the density of states, per eV and atom and averaged over about 0.1 eV, is highest (0.61) at +0.65 eV. It stays above half of that from −1.33 to +1.08 eV. Within 1.5 eV of the Fermi level it is lowest (0.24) at +1.30 eV.", "The rest of the states lies in shells that aren't named, such as most elements' outer s, or in no orbital, as between the atoms. At the Fermi level it is so large that the named shells are a poor description. Most metals' empty p shells aren't projected on, so their neighbours' counts and shares take in part of that weight."]}, "run_times": {"this_property": ["Our DFT code, r²SCAN single point with density of states (4 atoms, 10×10×10 k-mesh, 18×18×18 k-mesh for the density of states): 21 s on 4 vCPUs (AMD EPYC)."]}}